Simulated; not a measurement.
{"formula": "Ba2Ce(CO3)3F", "space_group": "P2_1/m", "property": "orbital make-up of the electronic states", "method": {"name": "r²SCAN+U (U = 1 eV on Ce), with Löwdin's projections of the states", "program": "dft", "known_error": "We haven't tested it with a U on an f shell, and without a U another choice of orbitals often changes a share by 10 to 60% of itself, and typically moves a centre by 0.1 eV, or by 0.3 for an early metal's d and 0.7 for a metal's p."}, "notes": ["The DFT code projects the states on free atoms' orbitals, made orthogonal by Löwdin's method, and our own script averages over energy, so counts and shares are approximate.", "A shell's centre is the mean energy of the middle 80% of its filled states, over all its element's atoms, and its marks are the means around their 10% and 90% points. Its count includes its share of the bonds, so a formally empty shell has one too.", "What a shell has below the lowest energy that is counted, as in the 2s bands of N, O and F, is left out, so its count can be short.", "Energies are from the valence-band top, and states are counted down to −12 eV, or −17 for Ba 5p. A shell may have gaps between its marks, so its centre is a mean and needn't be a level. Weight in a distant band can pull a mark far out, and the centre too.", "The U lowers the filled states of the shell that it acts on and raises the empty ones, so these figures depend on its size.", "The shares of the highest filled and the lowest empty state are means over any states that are degenerate with them. Those within 0.3 eV can differ, since a flatter band nearby can outweigh that state.", "Most metals' empty p shells aren't projected on, so their neighbours' counts and shares take in part of that weight.", "The empty d shell of Ba is projected on for the shares, and not for the counts.", "The d shells of Ba and Ce are wide enough to take in part of the neighbours' states, so their weight in the filled states can be too high.", "These states are calculated without spin–orbit coupling, which would split Ba 5p and Ce 4f.", "The remaining notes are on the crystal's structure and ground state.", "In our tests on UO₂, CeO₂ and CeF₃, the gap in r²SCAN+U was about 1 to 3 eV too narrow (against the measured gaps in Chen and Kaltsoyannis, J. Phys. Chem. C 126, 11426, 2022; Lukens et al., Chemical Science, 2023; and Itoh et al., Journal of Luminescence, 2009).", "r²SCAN+U can choose the wrong magnetic order, or give one to a crystal that really has none."], "caution": "The crystal's structure or ground state is in some doubt; see the notes after the results.", "structure": {"cell": {"a": 6.635, "b": 5.103, "c": 13.108, "beta": 102.78}, "sites": [["Ba", "2e", 0.2152, 0.25, 0.4254], ["Ba", "2e", 0.2747, 0.25, 0.0841], ["Ce", "2e", 0.2267, 0.25, 0.7391], ["C", "2e", 0.6679, 0.25, 0.3709], ["C", "2e", 0.7463, 0.25, 0.0729], ["C", "2e", 0.7861, 0.25, 0.7735], ["O", "2e", 0.6103, 0.25, 0.7984], ["O", "2e", 0.8082, 0.25, 0.3159], ["O", "2e", 0.8658, 0.25, 0.0092], ["O", "4f", 0.1206, 0.5336, 0.237], ["O", "4f", 0.3212, 0.5315, 0.8976], ["O", "4f", 0.4017, 0.5302, 0.6049], ["F", "2e", 0.983, 0.25, 0.5718]], "relaxed_in": "r²SCAN+U (U = 1 eV on Ce)", "starting_structure": "a measured one from the Crystallography Open Database"}, "values": {"filled_shells": {"Ba 5p": {"electrons_per_atom": 6.0, "centre_eV": -12.4, "lower_mark_eV": -12.6, "upper_mark_eV": -10.9}, "Ce 5d": {"electrons_per_atom": 1.1, "centre_eV": -5.57, "lower_mark_eV": -8.9, "upper_mark_eV": -2.9}, "Ce 4f": {"electrons_per_atom": 1.2, "centre_eV": -0.17, "lower_mark_eV": -3.1, "upper_mark_eV": 0.0}, "C 2p": {"electrons_per_atom": 1.3, "centre_eV": -7.72, "lower_mark_eV": -8.2, "upper_mark_eV": -7.3}, "O 2p": {"electrons_per_atom": 4.7, "centre_eV": -4.86, "lower_mark_eV": -8.6, "upper_mark_eV": -2.6}, "F 2p": {"electrons_per_atom": 5.6, "centre_eV": -5.05, "lower_mark_eV": -5.3, "upper_mark_eV": -4.5}}, "shares_within_0.3_eV_of_the_valence_band_top_percent": {"Ce 4f": 98, "O 2p": 1}, "shares_within_0.3_eV_of_the_conduction_band_bottom_percent": {"Ce 4f": 97, "O 2p": 1, "Ce 5d": 1}, "shares_of_the_highest_filled_state_percent": {"Ce 4f": 98, "F 2p": 1}, "shares_of_the_lowest_empty_state_percent": {"Ce 4f": 97, "C 2p": 1, "Ce 5d": 1, "O 2p": 1}, "other_spins_edge_below_the_valence_band_top_eV": 1.72, "other_spins_edge_above_the_conduction_band_bottom_eV": 0.88, "top_and_bottom_have_opposite_spins": false}, "ground_state": {"method": "r²SCAN+U", "program": "dft", "energy_above_hull_meV_per_atom": 0, "magnetic_order": "ferromagnetic", "kind_of_order_is_decided_in_this_method": false}, "notes_on_the_results": {"notes": ["The highest energy at which Ba 5p holds most of the states is −12.22 eV, and the next band begins 2.00 eV above that.", "The remaining notes are on the crystal's structure and ground state.", "The magnetic order is undecided, since the lowest states are too close to rank with confidence.", "The electrons with a U may settle in several states, and this is the lowest that a search found in this cell."]}, "run_times": {"this_property": ["r²SCAN+U single point with density of states, 2 runs (32 atoms, 60 k-points, 495-point k-mesh for the density of states, spin-polarised): 4.5 to 4.8 min each on 16 vCPUs (AMD EPYC).", "Of these, the runs added for the analysis of the shells (methods run: r²SCAN+U) used 78 vCPU-minutes.", "Of these, the runs added for the analysis of the band edges (methods run: r²SCAN+U) used 72 vCPU-minutes.", "A calculation may also rest on runs that weren't added for it."]}}